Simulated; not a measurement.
{"formula": "LaRh3As", "space_group": "I4mm", "property": "electric field gradients and quadrupole couplings", "method": {"name": "r²SCAN", "program": "dft", "known_error": "In our tests on 74 crystals, 83 quadrupole couplings of various elements lay typically 10% from the measured ones, and within 25% four times in five, though small ones can be far off."}, "notes": ["The gradients are for atoms at rest. Vzz is the tensor's principal value of largest size. A coupling is the size of eQVzz/h, for the isotope's tabulated quadrupole moment Q (Stone, IAEA, INDC(NDS)-0833, 2021). A site's number counts its element's sites in the structure's order."], "caution": "Some of these results are doubtful; see the notes after them.", "values": {"sites": {"La": {"Vzz_1e21_V_per_m2": 1.4, "asymmetry": 0.0, "isotope": "139La", "quadrupole_coupling_size_MHz": 6.99, "highest_NQR_line_MHz": 1.5}, "Rh1": {"Vzz_1e21_V_per_m2": -4.94, "asymmetry": 0.0}, "Rh2": {"Vzz_1e21_V_per_m2": 3.36, "asymmetry": 0.49}, "As": {"Vzz_1e21_V_per_m2": -8.65, "asymmetry": 0.0, "Vzz_axis": "along c (towards a neighbouring Rh)", "isotope": "75As", "quadrupole_coupling_size_MHz": 65.0, "highest_NQR_line_MHz": 32.5}}}, "structure": {"cell": {"a": 4.112, "c": 10.771}, "sites": [["La", "2a", 0, 0, 0], ["Rh", "2a", 0, 0, 0.421], ["Rh", "4b", 0, 0.5, 0.2551], ["As", "2a", 0, 0, 0.6394]], "relaxed_in": "r²SCAN", "starting_structure": "a guess, made by putting other elements into another crystal's structure, and relaxing or resizing it with learned potentials"}, "ground_state": {"method": "r²SCAN", "program": "dft", "energy_above_hull_meV_per_atom": 15, "magnetic_order": "none"}, "notes_on_the_results": {"notes": ["By Löwdin's projections, As's p orbital along the axis of Vzz holds 1.21 electrons, and the two across it 1.11 each on average. These counts move charge from anions to cations, so they compare only between sites with like neighbours, and to about 0.03 electron. In our tests an imbalance of under 0.2 electron followed the gradient poorly.", "At La, Rh1 and Rh2, a coarser mesh of k-points may change the gradient by up to a quarter, or by 0.04 × 10²¹ V/m² where it is small."]}, "run_times": {"this_property": ["r²SCAN single point with electric field gradients, 2 runs (5 atoms): 33 s (2,048 k-points) and 58 s (4,608 k-points) on 4 vCPUs (AMD EPYC).", "r²SCAN single point (5 atoms, 972 k-points): 23 s on 4 vCPUs (AMD EPYC).", "Together these used 7.6 vCPU-minutes."]}}